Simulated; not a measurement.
{"formula": "CaRhIn", "space_group": "Pnma", "property": "plasma frequency and Fermi velocity", "method": {"name": "r²SCAN", "program": "The DFT code and BoltzTraP2 26.3.1", "known_error": "In our tests on 28 metals, its plasma frequencies missed the measured ones by 13% in the median and were mostly too high, most of all in the magnets Fe and FeSn, at 1.7 and 2.6 times the measured."}, "notes": ["BoltzTraP2 interpolated the bands from 2430 irreducible k-points. The sums over the Fermi surface are at 300 K, without spin–orbit coupling. The plasma frequency is Drude's, unscreened. All electrons are taken to have one mean free path λ, which isn't calculated. Correlations that make electrons heavier are left out."], "structure": {"cell": {"a": 7.303, "b": 4.339, "c": 8.254}, "sites": [["Ca", "4c", 0.0246, 0.25, 0.1766], ["Rh", "4c", 0.2786, 0.25, 0.8772], ["In", "4c", 0.1507, 0.25, 0.5669]], "relaxed_in": "r²SCAN", "starting_structure": "a calculated one from the Materials Project"}, "values": {"plasma_frequency_eV": 4.32, "rms_fermi_velocity_1e5_m_per_s": 5.5, "resistivity_times_mean_free_path_1e-16_ohm_m2": 15.5, "lowest_plasma_frequency_eV": 4.02, "highest_plasma_frequency_eV": 4.71, "resistivity_times_mean_free_path_along_best_axis_1e-16_ohm_m2": 12.9, "resistivity_times_mean_free_path_along_worst_axis_1e-16_ohm_m2": 17.7}, "ground_state": {"method": "r²SCAN", "program": "dft", "energy_above_hull_meV_per_atom": 0, "magnetic_order": "none"}, "notes_on_the_results": {"notes": ["The plasma frequency is 4.71 eV along b, 4.19 along c and 4.02 along a, with a root mean square of 4.32.", "The resistivity times λ is 12.9 × 10⁻¹⁶ Ω m² along b, 16.8 along c and 17.7 along a, with a harmonic mean of 15.5."]}, "run_times": {"this_property": ["r²SCAN single point with band energies, 10 runs (12 atoms, 168 k-points): from 10 s (bands at 69 k-points) to 53 s (bands at 1,215 k-points) on 16 vCPUs, summing to 4.2 min.", "BoltzTraP2, band interpolation and Boltzmann transport, 5 runs (12 atoms, 8 bands): from 4 s (69 irreducible k-points) to 34 s (2,430 irreducible k-points) on 4 vCPUs (AMD EPYC), summing to 57 s.", "Together these used 71 vCPU-minutes."]}}